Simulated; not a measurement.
{"fragment": "RhF2", "formula": "RhF2", "face": "RhAl(110)", "about": "Part of a network of reactions for the thermal atomic layer deposition of RhAl on itself. The slab was cut from the crystal at rev-vdW-DF2's lattice (a = 2.990 Å), and is 6.4 Å thick, with its lowest 50% of atoms held and Al and Rh outermost. In rev-vdW-DF2 it had the lowest surface energy of 8 endings of 5 low-index faces that aren't polar, each in its smallest cell, at chemical potentials midway between those of the film's equilibria with its two neighbouring solids. In rev-vdW-DF2's tests of this slab with Cl, CO and an adatom, a finer k-mesh than the energies' moved an energy of adsorption by up to 0.04 eV (2.3%), a wider cell (where the site was the same) by 0.009 eV (0.5%), and more held layers by 0.06 eV (3.7%), where the percentages are of those energies' mean size.", "method": "Plane-wave PAW DFT. rev-vdW-DF2 made the structures and vibrations, from starts that learned potentials proposed, and r²SCAN+rVV10, optB88-vdW and RPBE are single points on those structures. optB88-vdW is close kin to rev-vdW-DF2, so their agreement shows little, and RPBE has no dispersion, so it binds large fragments too weakly. A star marks what is adsorbed. Each fragment is alone in its cell on a clean face, where a film that grows is crowded and rough. Energies are electronic, with no zero-point energy unless they say so. The slab is Al32Rh32, with its lowest 32 atoms held, in a cell of 1.01 nm² by 22.5 Å, with a dipole correction. Its k-mesh is 2×2 shifted for structures and 3×3 for energies, which are extrapolated from a Gaussian smearing of 0.2 eV. Each energy had a search for lower electronic states. rev-vdW-DF2's also tested for a magnet, and the other methods have spin only where it found one. Free molecules and solids were relaxed in rev-vdW-DF2 too, in cells and meshes of their own, and each method has one cutoff for them and the slab. Atoms count as bonded within 1.22 times the sum of their covalent radii plus 0.1 Å, and hollows of different stacking aren't told apart. Wavenumbers are with the slab held still, so by the reduced mass the stretch of a bond to one of its atoms is too low, by up to about half where that atom is much the lighter.", "search": "The learned potential PET-MAD relaxed 112 starts, which were made by docking it at random sites. It then tried 64 changes to the lowest. Another learned potential relaxed 144 more starts. DFT relaxed 3 of the proposed structures.", "known_errors": ["Against 9 binding energies of H, O and small molecules on Ru, Rh and Ir, derived from measurements, the mean absolute error was 0.33 eV (29% of the mean size) in rev-vdW-DF2, 0.49 (43%) in r²SCAN+rVV10, 0.33 (29%) in optB88-vdW and 0.29 (25%) in RPBE. In rev-vdW-DF2, all of them were too strong. RPBE's error is mostly that of NH₃ and two alkanes, which it binds too weakly or not at all. In rev-vdW-DF2, 7 differences between them of over 0.2 eV (0.61 on average) were 25% off, and 100% had the right sign. So rev-vdW-DF2 missed our pass mark (0.2 eV and 25%, with differences under 50% off and 85% right in sign). Trends between faces are barely tested. No measured case had a halogen, a precursor or a large ligand, or was on Mo or a compound.", "In all 26 whole reactions that were checked against tabulated enthalpies (of metal halides, carbonyls and RuO₄), all four methods put the way from the gaseous precursor to the film too far uphill, by a mean 1.6 to 1.9 eV a molecule (47% to 57% of the mean size). Their spread doesn't show this error, and how it's shared among the steps is unknown.", "A random 75 early fragments were searched again, about three times as hard and from another seed. In rev-vdW-DF2 that found a state over 0.1 eV lower (3% of a mean formation energy) in 6 of them, by at most 0.8 eV. The larger ones among them had had about 50 to 65 starts on PET-MAD, where later ones have 112."], "first_starts_that_became_something_else_on_PET-MAD": {"Rh* + 2 F*": 32, "RhF* + F*": 21}, "formation_energy_eV": {"reaction": "Rh(solid) + 2 HF(g) → RhF2* + H2(g)", "rev-vdW-DF2": -0.24, "r²SCAN+rVV10": -0.38, "optB88-vdW": -0.55, "RPBE": 0.06, "range": "0.61 eV, 198% of their mean size (0.31 eV without RPBE)", "signs": "differ, but only by RPBE's"}, "in_rev-vdW-DF2": {"bonded": "Rh to 2 Al and 2 Rh; F to 1 Al (×2)", "bonds_to_the_slab_Å": {"Rh1–Rh(s)": [2.63, 2.63], "Rh1–Al(s)": [2.82, 2.82], "F2–Al(s)": [1.81], "F3–Al(s)": [1.81]}, "own_bonds_Å": {"Rh1–F2": 2.04, "Rh1–F3": 2.04}, "bader_charge_e": -1.26, "bader_charges_e": {"Rh1": 0.34, "F2": -0.8, "F3": -0.8}, "work_function_eV": {"clean": 5.05, "with_it": 5.06}, "d_band_centre_of_the_bonded_atoms_when_clean_eV": -1.61, "largest_move_of_a_slab_atom_Å": 0.29, "poses_and_their_eV_above_it_on_the_structures_mesh": [["Rh to 2 Al and 2 Rh; F to 1 Al (×2)", 0.0], ["Rh to 2 Al and 2 Rh; F to 1 Al (×2)", 0.38], ["Rh to 2 Al and 2 Rh; F to 1 Al (×2)", 0.41]], "structure_Å": "Rh1 0.00 0.00 2.03; F2 1.67 -1.18 2.07; F3 -1.67 1.18 2.08; Al(s) 1.80 -1.27 0.27; Al(s) -1.80 1.27 0.27; Rh(s) 0.84 1.19 -0.17; Rh(s) -0.84 -1.18 -0.17"}, "run_times": ["a search for a fragment's poses with the learned potential PET-MAD (67 atoms): 298 s on 16 vCPUs (AMD EPYC).", "relaxations with a learned potential, and not DFT (67 atoms): 18 s on one shared H100.", "rev-vdW-DF2 relaxation of a slab, 4 runs (64 to 67 atoms): 21 to 64 s each on 16 vCPUs (AMD EPYC).", "rev-vdW-DF2 single point on a slab, with a search for lower electronic states, 3 runs (64 to 67 atoms): 12 to 158 s each on 16 vCPUs (AMD EPYC).", "r²SCAN+rVV10 single point on a slab, with a search for lower electronic states, 2 runs (64 to 67 atoms): 55 to 120 s each on 16 vCPUs (AMD EPYC, Intel Xeon).", "optB88-vdW single point on a slab, with a search for lower electronic states, 2 runs (64 to 67 atoms): 19 to 33 s each on 16 vCPUs (AMD EPYC).", "RPBE single point on a slab, with a search for lower electronic states, 2 runs (64 to 67 atoms): 16 to 40 s each on 16 vCPUs (AMD EPYC).", "rev-vdW-DF2 force constants of an adsorbate by finite differences in the DFT code (67 atoms): 156 s on 16 vCPUs (AMD EPYC)."]}